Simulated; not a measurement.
{"formula": "RuSi4P4", "space_group": "P1", "property": "surface energy and band edges", "of": {"face": "(1 0 0)", "terminations": ["Si, with P at 0.42 Å beneath it as cut", "P, with SiP at 1.17 Å beneath it as cut"]}, "method": {"name": "r²SCAN on a slab", "program": "dft"}, "notes": ["The cut breaks 11.5 Si–P (2.31 to 2.32 Å) and 2.9 Ru–P (2.42 Å) bonds per nm², for the two new faces together.", "The slab's two sides differ, so its energy and stress are their means, and any pair of numbers is in the order of the terminations.", "The slab is bare and stoichiometric. A learned potential (PET-OMat) chose its cut.", "The remaining notes are on the crystal's structure and ground state.", "The gap in r²SCAN is typically 20 to 30% too narrow, by our tests."], "caution": "Some of these results are doubtful; see the notes after them.", "values": {"mean_surface_energy_J_per_m2": null, "ionisation_energy_eV": null, "electron_affinity_eV": null}, "structure": {"cell": {"a": 4.952, "b": 5.652, "c": 6.181, "alpha": 85.5, "beta": 68.24, "gamma": 70.65}, "sites": [["Ru", "1a", 0, 0, 0], ["Si", "1a", 0.2375, 0.3455, 0.4333], ["Si", "1a", 0.3599, 0.5967, 0.8812], ["Si", "1a", 0.6713, 0.777, 0.2267], ["Si", "1a", 0.845, 0.974, 0.6902], ["P", "1a", 0.1609, 0.0181, 0.3199], ["P", "1a", 0.3425, 0.2297, 0.7592], ["P", "1a", 0.6209, 0.4132, 0.1237], ["P", "1a", 0.7677, 0.6447, 0.5643]], "relaxed_in": "r²SCAN", "starting_structure": "a calculated one from the Materials Project", "slab": {"atoms": 45, "thickness_A": 21.7, "surface_cell": {"a": 5.65, "b": 6.18, "gamma": 85.5}}}, "ground_state": {"method": "r²SCAN", "program": "dft", "energy_above_hull_meV_per_atom": 0, "magnetic_order": "none"}, "notes_on_the_results": {"notes": ["As cut, the slab has an electric field inside, from a polar cut or from charge that passes between its sides, and it wasn't relaxed. Another termination of this face needn't have one. Such a field tilts a slab's levels, and makes its energy depend on its thickness. So its figures are unreliable, and none is given as a value."], "on_the_method": {"known_error": "None applies, since it gives no value."}}, "run_times": {"this_property": ["The learned potential PET-OMat, first guess at the structure, which DFT may not use (9 atoms): 14 s on 4 vCPUs (AMD EPYC).", "The learned potential PET-OMat, screening and relaxations of candidate slabs, 6 runs (at most 128 atoms): from 60 s (1 face) to 5.1 min (16 faces) on 16 vCPUs (AMD EPYC), summing to 11 min.", "r²SCAN single point, 45 runs: from 7 s (18 atoms, 60 k-points) to 4.2 min (90 atoms, 50 k-points, cell with vacuum) on 16 vCPUs (AMD EPYC), summing to 61 min.", "r²SCAN single point, 10 runs: from 10 s (9 atoms, 108 k-points) to 19 s (18 atoms, 48 k-points) on 4 vCPUs (AMD EPYC), summing to 2.3 min.", "r²SCAN relaxation in a fixed cell, 9 runs (cell with vacuum): from 18 s (27 atoms, 9 k-points, 10 steps) to 3.2 min (90 atoms, 21 k-points, 9 steps) on 16 vCPUs (AMD EPYC), summing to 13 min.", "HSE06 single point with band energies (9 atoms, 75 k-points, bands at 9 k-points): 15 s on 16 vCPUs (AMD EPYC).", "r²SCAN single point with band energies, 2 runs (9 atoms, bands at 1 k-point): 7 s (60 k-points) and 8 s (75 k-points) on 4 vCPUs (AMD EPYC).", "r²SCAN single point with band energies (90 atoms, 50 k-points, bands at 22 k-points, cell with vacuum): 5.4 min on 16 vCPUs (AMD EPYC).", "HSE06 single point, 3 runs (cell with vacuum): from 9.2 min (27 atoms, 16 k-points) to 35 min (54 atoms, 8 k-points) on 16 vCPUs (AMD EPYC), summing to 70 min.", "Together these used 43 vCPU-hours.", "These runs were for 12 cuts of its faces together."]}}